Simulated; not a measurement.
{"reaction": "[In(OH)3]2 → 2 In(OH)3", "what": "Splitting the dimer of trihydroxoindium, in the gas", "ligands": {"OH": "hydroxo"}, "about": "Each species is calculated as one uncharged molecule in vacuum, in its lowest form found, whatever its form in a real solid, liquid or vapour. Molecules are chosen to fill series, and some have never been made.", "series": ["Splitting the dimer of M(OH)3, in the gas", "Splitting the dimer of InZ3, in the gas"], "method": {"program": "The DFT code, in Gaussian basis sets, with all electrons and scalar relativity (X2C).", "structures": "Shapes, conformers and spins were searched with the learned potential OrbMol-v2. The lowest few of each spin were then relaxed in PBE0-D3(BJ), which also gave the harmonic vibrations. That used x2c-TZVPPall on C and H, and the energies' basis on other atoms.", "energies": "Single points on those structures, each with a search for lower electronic states, in x2c-TZVPPall (quadruple zeta from K on) with added diffuse functions, and with no counterpoise correction. Open shells are unrestricted, and so is a singlet where that lowers it. Each species has the spin that is lowest in ωB97M-V, which is the main method. ωB97M(2) is a double hybrid.", "CCSD(T)": "On restricted Hartree–Fock orbitals, in x2c-TZVPPall, plus MP2's change on going to x2c-QZVPPall with added diffuse functions. Hf to Hg instead have cc-pwCVTZ-PP and cc-pwCVQZ-PP, with core potentials. The valence is correlated, with any shells just under it, and the rest is frozen. It isn't extrapolated to a complete basis.", "thermal_terms": "An ideal gas at 1 bar, of rigid rotors with PBE0-D3(BJ)'s unscaled harmonic vibrations. The entropy of modes under about 100 cm⁻¹ is damped by Grimme's formula. Only one conformer counts, so entropies and free energies of floppy molecules are rough. All the methods share these terms, and the spin–orbit shift.", "charges_and_bond_orders": "Intrinsic charges and spin populations come from the DFT code's own form of intrinsic atomic orbitals, and bond orders are Wiberg–Mayer indices in similar orbitals.", "spin_orbit_coupling": "Its shift is that of self-consistent two-component PBE0, in a triple-zeta basis with spin–orbit core potentials on heavy atoms. A light degenerate radical has its first-order lowering instead, and a free F, Cl or Br atom has its hydride's shift plus that lowering (an atom's from the DFT code's built-in PBE atom)."}, "check_against_measurements": "This reaction counts as unchecked, as the check had too few cases like it. On 20 measured enthalpies of splitting dimers (halides of Li, Na, K, Al, Ga, In, Sn and Fe, and Al2Me6), ωB97M-V is off by a mean of 5 kJ/mol (3.1%), and passes the marks that were set beforehand.", "check_of_the_search": "Of 139 random reactions that were searched again, with 2.5 times the effort and other random starts, 0 of 263 species and 2 of 32 saddles came out over 4 kJ/mol lower. The largest fall in a barrier was 41 kJ/mol (13%). The reaction enthalpies moved by a mean of 0.1 kJ/mol (0.04%). That leaves out 1 whose repeat hadn't ended.", "products_less_reactants": {"enthalpy_at_298_K_kJ_per_mol": {"ωB97M-V": 206.1, "PBE0-D3(BJ)": 195.3, "r²SCAN-D4": 204.4, "ωB97M(2)": 205.7, "CCSD(T)": 207.2}, "agreement": "The 5 values agree on its sign. They span 12 kJ/mol, or 6% of ωB97M-V's.", "its_parts_kJ_per_mol": {"ωB97M-V electronic energy": 211.8, "spin–orbit shift": -0.3, "PBE0-D3(BJ) zero-point energy": -4.4, "heating to 298 K": -1.1}, "PBE0-D3(BJ)_entropy_at_298_K_J_per_mol_K": 159, "ωB97M-V_Gibbs_energy_at_1_bar_kJ_per_mol": {"298 K": 159, "500 K": 124, "700 K": 90}, "D3(BJ)_dispersion's_part_of_PBE0's_value_kJ_per_mol": 11.4}, "ceilings_on_the_rate": {"method": "A rough ceiling, as no path was searched: the equilibrium constant, times the rate at which the two products would rejoin if every collision of hard spheres 5 Å across did so, and at most kT/h. A barrier to rejoining, a change of spin or the need to line up makes the real rate lower, perhaps by powers of ten. It's the forward rate alone, in the high-pressure limit, so a small molecule at a reactor's pressure can be far slower, and a surface far faster. The rates aren't checked against measurements, and an error of 10 kJ/mol changes one 8-fold at 300 °C. The methods share their entropies, whose error can be tenfold too, and isn't in the spread.", "200 °C": {"log10_of_the_rate_per_s": {"ωB97M-V": -4.9, "PBE0-D3(BJ)": -3.7, "r²SCAN-D4": -4.7, "ωB97M(2)": -4.8, "CCSD(T)": -5.0}, "spread_across_methods_in_powers_of_ten": 1.3, "in_ωB97M-V": {"set_by": "the products' parting", "ΔH_kJ_per_mol": 203, "log10_of_the_prefactor_of_exp(−ΔH/RT)_per_s": 17.6}}, "300 °C": {"log10_of_the_rate_per_s": {"ωB97M-V": -0.9, "PBE0-D3(BJ)": 0.1, "r²SCAN-D4": -0.7, "ωB97M(2)": -0.9, "CCSD(T)": -1.0}, "spread_across_methods_in_powers_of_ten": 1.1, "in_ωB97M-V": {"set_by": "the products' parting", "ΔH_kJ_per_mol": 202, "log10_of_the_prefactor_of_exp(−ΔH/RT)_per_s": 17.5}}, "400 °C": {"log10_of_the_rate_per_s": {"ωB97M-V": 1.9, "PBE0-D3(BJ)": 2.7, "r²SCAN-D4": 2.0, "ωB97M(2)": 1.9, "CCSD(T)": 1.8}, "spread_across_methods_in_powers_of_ten": 0.9, "in_ωB97M-V": {"set_by": "the products' parting", "ΔH_kJ_per_mol": 200, "log10_of_the_prefactor_of_exp(−ΔH/RT)_per_s": 17.4}}}, "species": [{"species": "[In(OH)3]2", "name": "trihydroxoindium dimer", "formula": "H6In2O6", "spin": "singlet", "starts_relaxed": {"by the learned potential": 72, "by DFT, until clearly higher": 5}, "in_PBE0-D3(BJ)": {"bonds_to_the_centre": [{"ligand": "OH", "count": 4, "distances_Å": {"In–O": 1.977}, "bond_order": 0.79, "relaxed_force_constant_N_per_m": 304, "ligand's_intrinsic_charge_e": -0.48}, {"ligand": "OH", "count": 2, "binds": "bridging", "distances_Å": {"In–O": [2.132, 2.138]}, "sum_of_those_bonds'_orders": 0.87, "ligand's_intrinsic_charge_e": -0.43}], "angles_degrees": {"O–In–O": [78, 104, 110, 111, 117, 126]}, "distance_between_the_centres_Å": 3.312, "bond_order_between_the_centres": 0.02, "centre's_charge_e": {"intrinsic": 1.4, "Bader": 1.91}, "dipole_moment_D": 0.03, "highest_filled_level_eV": -8.52, "orbital_gap_eV": 6.43, "zero_point_energy_kJ_per_mol": 210.9, "entropy_at_298_K_J_per_mol_K": 513, "strongest_harmonic_infrared_bands_[cm⁻¹,km/mol]": [[194, 232], [381, 248], [622, 231], [844, 246], [3907, 256]], "atoms_Å": "In 0.000 0.000 0.000; O -0.241 0.652 1.851; H 0.272 0.167 2.499; O -0.087 1.768 -1.188; H 0.100 2.598 -0.748; O 1.244 -1.424 -0.587; H 1.415 -1.403 -1.530; In -1.980 1.549 -2.156; O -1.758 0.917 -4.017; H -2.292 1.397 -4.650; O -1.887 -0.226 -0.978; H -2.069 -1.055 -1.423; O -3.219 2.967 -1.544; H -3.373 2.941 -0.598"}}, {"species": "In(OH)3", "name": "trihydroxoindium", "formula": "H3InO3", "spin": "singlet", "starts_relaxed": {"by the learned potential": 32, "by DFT, until clearly higher": 4}, "in_PBE0-D3(BJ)": {"bonds_to_the_centre": [{"ligand": "OH", "count": 3, "distances_Å": {"In–O": 1.974}, "bond_order": 0.8, "relaxed_force_constant_N_per_m": 309, "ligand's_intrinsic_charge_e": -0.47}], "angles_degrees": {"O–In–O": [120]}, "centre's_charge_e": {"intrinsic": 1.42, "Bader": 1.84}, "dipole_moment_D": 0.0, "highest_filled_level_eV": -8.75, "orbital_gap_eV": 6.69, "zero_point_energy_kJ_per_mol": 103.3, "entropy_at_298_K_J_per_mol_K": 336, "strongest_harmonic_infrared_bands_[cm⁻¹,km/mol]": [[112, 42], [276, 250], [619, 224], [837, 186], [3903, 182]], "atoms_Å": "In 0.000 0.000 0.000; O -0.123 -1.422 1.363; H -0.465 -1.103 2.200; O 0.678 -0.418 -1.806; H 0.921 -1.340 -1.906; O -0.555 1.841 0.444; H -0.452 2.447 -0.292"}}], "notes_on_the_results": {"remarks": ["The dimer is bridged by 2 OH."]}, "run_times": ["search over shapes, conformers and spins, with the learned potential OrbMol-v2, 2 runs (7 to 14 atoms): 39 to 243 s each on 4 vCPUs (AMD EPYC).", "PBE0-D3(BJ) relaxations and vibrations, in the DFT code (14 atoms): 902 s on 8 vCPUs (AMD EPYC).", "single points in four functionals, with PBE0's charges and bond orders, in the DFT code (14 atoms): 156 s on 8 vCPUs (AMD EPYC).", "PBE0-D3(BJ) relaxations and vibrations, in the DFT code (7 atoms): 209 s on 4 vCPUs (AMD EPYC).", "single points in four functionals, with PBE0's charges and bond orders, in the DFT code (7 atoms): 47 s on 4 vCPUs (AMD EPYC).", "PBE0 single points without and with spin–orbit coupling, in the DFT code (14 atoms): 16 s on 8 vCPUs (AMD EPYC).", "CCSD(T) in a triple-zeta basis, and MP2 in a quadruple-zeta one, in the DFT code (14 atoms): 417 s on 16 vCPUs (AMD EPYC).", "PBE0 single points without and with spin–orbit coupling, in the DFT code (7 atoms): 8 s on 4 vCPUs (AMD EPYC).", "CCSD(T) in a triple-zeta basis, and MP2 in a quadruple-zeta one, in the DFT code (7 atoms): 19 s on 8 vCPUs (AMD EPYC)."]}